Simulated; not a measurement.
{"formula": "CaMgNi4", "space_group": "F-43m", "property": "phonon-limited electrical resistivity", "method": {"name": "An attempt at harmonic phonons and their coupling to the electrons by linear response in r²SCAN, without spin–orbit coupling, and then at the Boltzmann equation, whose result our own script scales to the converged plasma energy", "program": "dft", "known_error": "In our tests it gave 0.35 to 1.6 times the measured resistivities of 37 compounds, and typically 0.85 times."}, "caution": "Some of these results are doubtful; see the notes after them.", "values": {"resistivity_300K_microohm_cm": null}, "structure": {"cell": {"a": 6.946}, "sites": [["Ca", "4a", 0, 0, 0], ["Mg", "4c", 0.25, 0.25, 0.25], ["Ni", "16e", 0.6242, 0.6242, 0.6242]], "relaxed_in": "r²SCAN", "starting_structure": "a calculated one from the Materials Project"}, "ground_state": {"method": "r²SCAN", "program": "dft", "energy_above_hull_meV_per_atom": 7, "magnetic_order": "ferromagnetic"}, "notes_on_the_results": {"notes": ["No value is given. The ground state has moments, which a run in PBEsol didn't keep, and this calculation is of the crystal without them.", "The run's numbers follow all the same. They may be far off.", "The DFT code relaxed the crystal again in r²SCAN, where its volume is 0.3% smaller. Linear response gave its harmonic phonons and their coupling to the electrons, on a mesh that stands for a supercell 12 Å wide. The electrons' smearing of 0.4 eV, with which the phonons were calculated, can hide a weak charge-density wave. For the sums over the Fermi surface, the phonons and their coupling were interpolated onto a much denser mesh.", "By the Boltzmann equation, phonons give a perfect crystal 22.2 μΩ cm at 300 K.", "Carriers, in r²SCAN: a plasma energy of 3.78 eV, 1.29 states per eV per atom at the Fermi level, and a root mean square speed of 0.24 × 10⁶ m/s. The density of states is averaged over much less than 0.1 eV, and a mean over that range differs from it.", "Scattering: λ = 0.26, and λ_tr = 0.29 with each collision counted by how much it turns the current. Half of λ_tr comes from phonons under 20.3 meV. The lifetime, by Drude's formula, is 15.5 fs.", "In μΩ cm, the resistivity is 1207 λ_tr over the square of the plasma energy in eV, times 0.94 for how fully 300 K excites the phonons, and times 0.97 for the rest: the current favours the states that scatter least, and the bands change within kT of the Fermi level. With only the temperature and the phonons' excitation changed, as in Ziman's formula, it rises by 0.372% per K at 300 K, and falls to 2.84 μΩ cm at 77 K, where that formula errs high. Half of the resistivity at 77 K comes from phonons under 19.2 meV.", "The mean free path, weighted by the current, is 4.86 nm. A square wire 8 nm wide along an edge of the cubic cell would have 36.1 μΩ cm, if its walls scatter every electron diffusely. Wires in other directions may differ: in our two tests on cubic metals, they gave up to 7% more in NiAl, and about twice as much in ReO₃.", "By Drude's formula, the resistivity is scaled from the plasma energy on the Fermi surface's mesh to the converged one. The mean free path isn't scaled, and its change with the mesh isn't given. With an eighth of the points on the mesh for the Fermi surface, the resistivity comes out 3% lower, and the wire's differs by 1%. The full mesh's density of states is within 3% of the converged one. The phonons' own mesh wasn't refined. At q = (0.5, 0.5, 0.5) in the reciprocal axes of the cell that is given, where a distortion would double the primitive cell, the phonons are merely interpolated, so an instability there could be missed.", "The Fermi level lies on a narrow peak, where the density of states is 35% above its mean over about 0.2 eV either way. The smeared phonons don't feel that peak, and scattering would wash it out, so λ may be too high. Spin fluctuations are left out, and if they are strong here they would add to the resistivity.", "The remaining notes are on the crystal's structure and ground state.", "DFT often gives a metal weak moments that the real one lacks, so this one's may not be real."]}, "run_times": {"this_property": ["r²SCAN single point, 2 runs (6 atoms): 6 s (5×5×5 k-mesh) and 13 s (1,024 k-points) on 4 vCPUs (Intel Xeon).", "r²SCAN relaxation (6 atoms, 432 k-points, 4 steps): 10 s on 4 vCPUs (Intel Xeon).", "r²SCAN DFPT electron–phonon coupling with its ground state, Boltzmann resistivity and Eliashberg equations (6 atoms, 432 k-points, 16-point q-mesh, 8,192-point fine k- and q-mesh): 8.4 min on 16 vCPUs (AMD EPYC).", "Together these used 2.3 vCPU-hours."]}}